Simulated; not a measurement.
{"formula": "C6H6ClN", "space_group": "Pnma", "property": "relaxed structure and formation energy", "method": {"name": "r²SCAN+rVV10", "program": "dft", "known_error": "On molecular and organic crystals with hydrogen in our tests, none with a Hubbard U, it put 14 formation energies 0.1 eV per atom below their measured enthalpies, and made volumes 5% too small, on average. Its competing phases and elements may have used any of our builds. Put on one zero, their energies agreed within 0.13 meV per atom in nine of ten, but about one magnetic run in fifty ended in another state."}, "notes": ["A learned potential took the relaxation's first steps, and DFT finished it. No distortion of lower symmetry was looked for, except any that an order of spins or orbitals brings, so the crystal may be unstable against one.", "The hull is built from a list of measured and predicted phases of these elements, in the same method. Most of those were relaxed by a learned potential and then loosely by DFT, which in a few left the potential's cell as it was.", "The formation energy leaves out zero-point energy, which matters with so much hydrogen, and in our tests those of compounds rich in N–H bonds lay 0.06 to 0.19 eV per atom below their measured enthalpies.", "The cohesive energy is relative to free atoms, and not to free molecules.", "An organic compound can lie far above the hull and still keep, since its bonds change only over high barriers.", "The groups are judged by their atoms' distances, and leave out bonds to metals.", "A label such as C1 counts that element's sites, in the structure's order.", "The formation energy is relative to graphite, H₂ molecules, N₂ molecules and Cl₂ molecules.", "In a crystal of molecules, the gap in r²SCAN+rVV10 was typically 35 to 45% narrower than by G₀W₀ in our tests."], "caution": "Some of these results are doubtful; see the notes after them.", "values": {"formation_energy_eV_per_atom": -0.097, "energy_above_hull_meV_per_atom": 252, "cohesive_energy_eV_per_atom": 4.84, "band_gap_eV": 2.83, "gap_is_direct": true, "least_direct_gap_eV": 2.83, "density_g_per_cm3": 1.55, "volume_Å3_per_atom": 9.74, "magnetic_order": "none", "covalent_groups_of_non_metals_per_formula_unit": {"C6H6ClN": 1}, "dimensions_of_bonding": 0, "is_polar": false, "nearest_neighbours_Å": {"H–N": 1.01, "C–H": 1.08, "C–N": 1.38, "C–C": 1.39, "C–Cl": 1.75}, "neighbours": {"C1": "1 N at 1.38 Å and 2 C at 1.40 Å", "C2": "2 C at 1.39 Å (121° apart) and 1 Cl at 1.75 Å", "C3 and C4": "1 H at 1.08 Å and 2 C at 1.39 to 1.40 Å (C–C–C 119 to 121°)", "H1": "1 N at 1.01 Å, facing 1 Cl at 2.80 Å (N–H···Cl 142°)", "H2 and H3": "1 C at 1.08 Å", "N": "2 H at 1.01 Å (114° apart) and 1 C at 1.38 Å", "Cl": "1 C at 1.75 Å"}, "lowest_mixture_of_other_formulas": [{"formula": "NH4Cl", "space_group": "P-43m", "share_of_atoms": 0.429, "formation_energy_eV_per_atom": -0.706, "structure_is_from": "the Materials Project"}, {"formula": "C", "share_of_atoms": 0.393}, {"formula": "CH4", "space_group": "I-43m", "share_of_atoms": 0.179, "formation_energy_eV_per_atom": -0.258, "structure_is_from": "the Materials Project"}], "energy_above_that_mixture_meV_per_atom": 252}, "measured": ["Measured at 120 K: a = 8.594 Å, b = 7.239 Å and c = 9.190 Å (Crystal Structure Report Archive 695, 2008; COD 1520159). The relaxed volume is 4.6% smaller. In the measured cell, the relaxed fractional coordinates put every atom but H within 0.05 Å of its measured place, and every H within 0.18 Å. A measured place of H is often rough, above all where it was found with X-rays, which hardly see H and put it too near the atom that it is bonded to.", "Measured: volume 10.21 Å³/atom (120 K, diffraction)."], "structure": {"cell": {"a": 8.47, "b": 7.112, "c": 9.053}, "sites": [["C", "4c", 0.1181, 0.25, 0.1059], ["C", "4c", 0.3731, 0.25, 0.9106], ["C", "8d", 0.1836, 0.0804, 0.0554], ["C", "8d", 0.1898, 0.5801, 0.4581], ["H", "8d", 0.0664, 0.6307, 0.7814], ["H", "8d", 0.1346, 0.552, 0.093], ["H", "8d", 0.1393, 0.0516, 0.4204], ["N", "4c", -0.0028, 0.25, 0.2078], ["Cl", "4c", 0.0363, 0.25, 0.707]], "relaxed_in": "r²SCAN+rVV10", "before_relaxation": {"source": "a measured one from the Crystallography Open Database", "space_group": "Pnma", "cell": {"a": 8.594, "b": 7.239, "c": 9.19}, "sites": [["C", "4c", 0.1211, 0.25, 0.1046], ["C", "4c", 0.3709, 0.25, 0.9114], ["C", "8d", 0.1849, 0.0834, 0.055], ["C", "8d", 0.1903, 0.5828, 0.4584], ["H", "8d", 0.0528, 0.648, 0.7862], ["H", "8d", 0.1425, 0.5305, 0.0877], ["H", "8d", 0.1476, 0.0305, 0.425], ["N", "4c", 0.001, 0.25, 0.2063], ["Cl", "4c", 0.031, 0.25, 0.7064]]}}, "notes_on_the_results": {"notes": ["The strongest bonds, judged by their lengths, form separate C₆H₆NCl groups, and the shortest contact between those is H–H at 2.59 Å. Between atoms other than H it is C–Cl at 3.40 Å.", "Learned potentials relaxed some other structures of this formula and put them higher, and DFT didn't calculate them, so one may still be lower. The nearest is in space group P2_1/c, and is estimated to lie about 35 meV per atom higher.", "The relaxed crystal is itself among the listed phases, and the Materials Project or the COD lists a sample in its space group.", "No moments survive from a start with parallel spins.", "The band gap is direct, at Γ."]}, "run_times": {"relaxation_and_ground_state": ["The learned potential PET-MAD, first guess at the structure, which DFT may not use (56 atoms): 15 s on 4 vCPUs (Intel Xeon).", "r²SCAN+rVV10 single point (56 atoms, 3×3×3 k-mesh, spin-polarised): 15 s on 16 vCPUs (Intel Xeon).", "r²SCAN+rVV10 relaxation, 2 runs (56 atoms): 24 s (72 k-points, 2 steps) and 53 s (3×3×3 k-mesh, 12 steps) on 16 vCPUs (Intel Xeon).", "r²SCAN+rVV10 single point with band energies, 3 runs (56 atoms, 16 k-points): from 13 s (bands at 6 k-points) to 24 s (bands at 15 k-points) on 16 vCPUs (Intel Xeon), summing to 58 s.", "Together these used 41 vCPU-minutes."]}}